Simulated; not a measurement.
{"formula": "CsAg2MoBr8", "space_group": "P-1", "property": "electric field gradients and quadrupole couplings", "method": {"name": "r²SCAN+U+rVV10 (U = 2.7 eV on Mo)", "program": "dft", "known_error": "In our tests on 74 crystals, none a known magnet or with a U, 83 quadrupole couplings lay typically 10% from the measured ones, but small ones can be far off, and in four salts with nearly degenerate d orbitals Fe's Mössbauer splittings were mostly 1.6 to 3 times too large."}, "notes": ["The gradients are for atoms at rest. Vzz is the tensor's principal value of largest size. A coupling is the size of eQVzz/h, for the isotope's tabulated quadrupole moment Q (Stone, IAEA, INDC(NDS)-0833, 2021). A site's number counts its element's sites in the structure's order.", "The remaining notes are on the crystal's structure and ground state.", "r²SCAN+U+rVV10 can choose the wrong magnetic order, or give one to a crystal that really has none."], "caution": "The crystal's structure or ground state is in some doubt; see the notes after the results.", "values": {"sites": {"Cs": {"Vzz_1e21_V_per_m2": 5.37, "asymmetry": 0.49, "isotope": "133Cs", "quadrupole_coupling_size_MHz": 0.446, "highest_NQR_line_MHz": 0.093}, "Ag": {"Vzz_1e21_V_per_m2": -4.1, "asymmetry": 0.25}, "Mo": {"Vzz_1e21_V_per_m2": -1.46, "asymmetry": 0.52, "isotope": "95Mo", "quadrupole_coupling_size_MHz": 0.778, "highest_NQR_line_MHz": 0.223}, "Br1": {"Vzz_1e21_V_per_m2": 22.6, "asymmetry": 0.34, "Vzz_axis": "towards a neighbouring Mo", "isotope": "79Br", "quadrupole_coupling_size_MHz": 169, "highest_NQR_line_MHz": 85.9}, "Br2": {"Vzz_1e21_V_per_m2": -29.9, "asymmetry": 0.48, "isotope": "79Br", "quadrupole_coupling_size_MHz": 223, "highest_NQR_line_MHz": 116}, "Br3": {"Vzz_1e21_V_per_m2": -31.2, "asymmetry": 0.44, "isotope": "79Br", "quadrupole_coupling_size_MHz": 233, "highest_NQR_line_MHz": 120}, "Br4": {"Vzz_1e21_V_per_m2": -28.5, "asymmetry": 0.77, "Vzz_axis": "at 89° to its shortest bond (to Ag)", "isotope": "79Br", "quadrupole_coupling_size_MHz": 213, "highest_NQR_line_MHz": 116}}}, "structure": {"cell": {"a": 6.582, "b": 6.869, "c": 8.974, "alpha": 73.71, "beta": 81.04, "gamma": 88.28}, "sites": [["Cs", "1a", 0, 0, 0], ["Ag", "2i", 0.5715, 0.5063, 0.7821], ["Mo", "1g", 0, 0.5, 0.5], ["Br", "2i", 0.1185, 0.5266, 0.7603], ["Br", "2i", 0.2737, 0.777, 0.338], ["Br", "2i", 0.2729, 0.2214, 0.4747], ["Br", "2i", 0.4887, 0.2318, 0.0555]], "relaxed_in": "r²SCAN+U+rVV10 (U = 2.7 eV on Mo)", "starting_structure": "a calculated one from the Alexandria database"}, "ground_state": {"method": "r²SCAN+U+rVV10", "program": "dft", "energy_above_hull_meV_per_atom": 62, "magnetic_order": "ferromagnetic"}, "notes_on_the_results": {"notes": ["By Löwdin's projections, Br2's p orbital along the axis of Vzz holds 1.92 electrons, and the two across it 1.70 each on average; Br3's p orbital along the axis of Vzz holds 1.94 electrons, and the two across it 1.70 each on average; Br4's p orbital along the axis of Vzz holds 1.92 electrons, and the two across it 1.71 each on average. These counts move charge from anions to cations, so they compare only between sites with like neighbours, and to about 0.03 electron. In our tests such counts followed large changes of a gradient, but not always those of about 10%.", "The gradients are those of the magnetic state, whose order, uneven filling of the orbitals or slight distortion can give a site a gradient or an asymmetry that the structure's symmetry forbids. Where it makes a site's atoms differ, the largest is given. Vzz runs from −31.2 to −30.0 at Br3 and from −4.10 to −3.48 at Ag. An NQR line leaves out the hyperfine field of that order, which would split it.", "The remaining notes are on the crystal's structure and ground state.", "The crystal's relaxation moved far from the starting structure.", "The electrons with a U may settle in several states, and this is the lowest that a search found in this cell.", "The gap in r²SCAN+U+rVV10 may be too narrow, but a U on Mo or W can also open a gap in a crystal that is really a metal."]}, "run_times": {"this_property": ["r²SCAN+U+rVV10 single point with electric field gradients (12 atoms, 240 k-points, spin-polarised): 3.4 min on 16 vCPUs (Intel Xeon).", "r²SCAN+U+rVV10 single point (12 atoms, 240 k-points, spin-polarised): 3.4 min on 16 vCPUs (Intel Xeon).", "Together these used 1.8 vCPU-hours."]}}